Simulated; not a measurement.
{"formula": "Ba3FeSbO7", "space_group": "I4mm", "property": "band gap and magnetic moments under pressure", "method": {"name": "r²SCAN+U (U = 2.5 eV on Fe), from cells of slightly less and more volume with the shape and atoms relaxed, at 0 K", "program": "dft", "known_error": "In our tests of r²SCAN on nine mostly stiff crystals without moments, the gap's dE/d ln V was on average 1.0 eV from the measured one and its dE/dP 7 meV per GPa, though a soft crystal's error per GPa can be many times that, and those tests say nothing of a magnet's slopes."}, "notes": ["The slopes leave out spin–orbit coupling, which can change them.", "The remaining notes are on the crystal's structure and ground state.", "In our tests on oxides, the gap in r²SCAN with a U missed measured ones by 0.5 eV on average, and was about as often too wide as too narrow.", "r²SCAN+U can choose the wrong magnetic order, or give one to a crystal that really has none."], "structure": {"cell": {"a": 4.035, "c": 22.275}, "sites": [["Ba", "2a", 0, 0, 0], ["Ba", "2a", 0, 0, 0.1688], ["Ba", "2a", 0, 0, 0.37], ["Fe", "2a", 0, 0, 0.574], ["Sb", "2a", 0, 0, 0.777], ["O", "2a", 0, 0, 0.486], ["O", "2a", 0, 0, 0.6914], ["O", "2a", 0, 0, 0.8661], ["O", "4b", 0, 0.5, 0.0839], ["O", "4b", 0, 0.5, 0.2811]], "relaxed_in": "r²SCAN+U (U = 2.5 eV on Fe)", "starting_structure": "a calculated one, made by putting other elements into a structure from the Materials Project or the Crystallography Open Database and relaxing it with the learned potential PET-OMat"}, "values": {"gap_slope_with_pressure_meV_per_GPa": -24.4, "gap_slope_with_log_volume_eV": 2.36, "least_direct_gap_slope_with_log_volume_eV": -1.19, "log_moment_slope_with_log_volume": 0.06, "hydrostatic_bulk_modulus_GPa": 96.7}, "ground_state": {"method": "r²SCAN+U", "program": "dft", "energy_above_hull_meV_per_atom": 2, "band_gap_eV": 1.63, "band_gap_with_spin_orbit_eV": 1.63, "magnetic_order": "antiferromagnetic"}, "notes_on_the_results": {"notes": ["With 2% less and more volume (steps of 0.02 in ln V), and the shape and atoms relaxed, in the same magnetic order, the pressure changes by +2.06 and −1.81 GPa, which is a bulk modulus of 96.7 GPa. Each 1% of volume changes a by 0.19% and c by 0.61%.", "The r²SCAN+U gap changes by −49 meV when squeezed and by +46 meV when stretched, so dE/d ln V is 2.36 eV and dE/dP is −24.4 meV per GPa.", "The least direct gap changes by +27 meV when squeezed and by −21 meV when stretched, so its dE/d ln V is −1.19 eV and its dE/dP is 12.4 meV per GPa.", "The integral of the spin density's size, which is 0.38 μB per atom, changes by −0.11% when squeezed and by +0.12% when stretched, so d ln m/d ln V is 0.06."]}, "run_times": {"this_property": ["r²SCAN+U relaxation in a fixed cell, 6 runs (24 atoms, 100 k-points, spin-polarised): from 40 s (3 steps) to 75 s (7 steps) on 16 vCPUs (AMD EPYC), summing to 5.6 min.", "r²SCAN+U single point with band energies, 3 runs (24 atoms, 100 k-points, spin-polarised): from 39 s (bands at 32 k-points) to 1.7 min (bands at 52 k-points) on 16 vCPUs, summing to 3.1 min.", "Together these used 2.3 vCPU-hours."]}}